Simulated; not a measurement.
{"formula": "SrIr2", "space_group": "Fd-3m", "property": "relaxed structure and formation energy", "method": {"name": "r²SCAN", "program": "dft", "known_error": "On alloys and other crystals with few anions or none in our tests, it missed measured formation enthalpies by 0.05 eV per atom and volumes by 1.5% on average. Its competing phases and elements may have used any of our builds. Put on one zero, their energies agreed within 0.13 meV per atom in nine of ten, but about one magnetic run in fifty ended in another state."}, "notes": ["A learned potential took the relaxation's first steps, and DFT finished it. No distortion of lower symmetry was looked for, except any that an order of spins or orbitals brings, so the crystal may be unstable against one.", "The values with spin–orbit coupling rest on a further run, with no atom moved and the spins started along c. All the others leave it out.", "The hull is built from a list of measured and predicted phases of these elements, in the same method. Most of those were relaxed by a learned potential and then loosely by DFT, which in a few left the potential's cell as it was.", "In our tests the cohesive energies of 22 transition metals missed by 0.4 eV per atom on average, and a compound carries its elements' errors in proportion.", "The states at the Fermi level are averaged over about 0.1 eV.", "The formation energy is relative to fcc Sr (ferromagnetic in r²SCAN, unlike the real metal; the moments lower that metal by about 8 meV per Sr atom) and fcc Ir.", "A real form can lie above another if it is made at high pressure or temperature. DFT can also misrank two forms, as r²SCAN puts rutile above anatase, and hcp Co above bcc."], "caution": "Some of these results are doubtful; see the notes after them.", "values": {"formation_energy_eV_per_atom": -0.327, "energy_above_hull_meV_per_atom": 52, "cohesive_energy_eV_per_atom": 5.67, "band_gap_eV": 0.0, "states_at_fermi_level_per_eV_per_atom": 0.63, "unenhanced_sommerfeld_coefficient_mJ_per_K2_per_mol_of_atoms": 1.48, "density_g_per_cm3": 13.73, "volume_Å3_per_atom": 19.02, "magnetic_order": "ferromagnetic", "kind_of_order_is_decided_in_this_method": true, "net_moment_μB_per_formula_unit": 0.48, "formation_energy_with_spin_orbit_eV_per_atom": -0.332, "band_gap_with_spin_orbit_eV": 0.0, "states_at_fermi_level_with_spin_orbit_per_eV_per_atom": 0.91, "dimensions_of_bonding": 3, "is_polar": false, "nearest_neighbours_Å": {"Ir–Ir": 2.72, "Sr–Ir": 3.19}, "neighbours": {"Sr": "12 Ir at 3.19 Å and 4 Sr at 3.33 Å", "Ir": "6 Ir at 2.72 Å and 6 Sr at 3.19 Å [icosahedron]"}, "lowest_mixture_of_other_formulas": [{"formula": "Sr2Ir3", "space_group": "Cmce", "share_of_atoms": 0.833, "formation_energy_eV_per_atom": -0.33, "structure_is_from": "OQMD"}, {"formula": "Ir", "share_of_atoms": 0.167}], "energy_above_that_mixture_meV_per_atom": -52}, "measured": ["The measured bulk modulus is 148.7 GPa (quoted by Gutowska et al., arXiv:2108.03692, 2021).", "The measured Debye temperature is 214 K, by heat capacity, on a polycrystal (Gutowska et al., arXiv:2108.03692, 2021).", "The measured electron–phonon coupling is 1.17, by the Allen–Dynes formula, from the critical temperature, on a polycrystal (Gutowska et al., arXiv:2108.03692, 2021).", "The measured superconducting critical temperature is 6.07 K, by heat capacity, on a polycrystal (Gutowska et al., arXiv:2108.03692, 2021).", "The measured Sommerfeld coefficient is 15.5 mJ/K² per mole of formula units, by heat capacity, on a polycrystal (Gutowska et al., arXiv:2108.03692, 2021).", "Measured: Sommerfeld coefficient 5.17 mJ/(K² mol of atoms) (by heat capacity, on a polycrystal).", "Measured: band gap 0 eV (Laves, a metal, no gap)."], "structure": {"origin_choice": 2, "cell": {"a": 7.7}, "sites": [["Sr", "8a", 0.125, 0.125, 0.125], ["Ir", "16d", 0.5, 0.5, 0.5]], "relaxed_in": "r²SCAN", "before_relaxation": {"source": "a calculated one from the Materials Project", "space_group": "Fd-3m", "origin_choice": 2, "cell": {"a": 7.711}, "sites": [["Sr", "8a", 0.125, 0.125, 0.125], ["Ir", "16d", 0.5, 0.5, 0.5]]}}, "notes_on_the_results": {"notes": ["The crystal lies 52 meV per atom above another structure of this formula, one from our own calculations in space group P4_132. That structure has a formation energy of −0.379 eV per atom and 24.2 Å³ per atom, and is listed with 12 atoms in its primitive cell. On its own mesh of k-points, that structure's gap is zero in r²SCAN.", "The relaxed crystal is itself among the listed phases, one from the Materials Project, and the Materials Project or the COD lists a sample in its space group.", "DFT often gives a metal weak moments that the real one lacks, so this one's may not be real.", "Spin–orbit coupling's change in the states at the Fermi level is so large that it may come from a sharp peak in the density of states, and is then unreliable.", "Spin–orbit coupling takes its largest spin moment from 0.26 to 0.15 μB."]}, "run_times": {"relaxation_and_ground_state": ["r²SCAN single point, 10 runs: from 4 s (6 atoms, 5×5×5 k-mesh, spin-polarised) to 17 s (6 atoms, 7×7×7 k-mesh, spin-polarised, light settings) on 4 vCPUs (AMD EPYC), summing to 93 s.", "r²SCAN single point (12 atoms, 256 k-points, spin-polarised, light settings): 17 s on 16 vCPUs (AMD EPYC).", "r²SCAN relaxation (6 atoms, 7×7×7 k-mesh, spin-polarised, 4 steps): 12 s on 4 vCPUs (AMD EPYC).", "r²SCAN single point with band energies (6 atoms, 9×9×9 k-mesh, bands at 72 k-points, spin-polarised): 18 s on 4 vCPUs (AMD EPYC).", "r²SCAN single point with density of states (6 atoms, 6×6×6 k-mesh, 12×12×12 k-mesh for the density of states, spin-polarised): 12 s on 4 vCPUs (AMD EPYC).", "r²SCAN+SOC single point with density of states (6 atoms, 6×6×6 k-mesh, 12×12×12 k-mesh for the density of states): 55 s on 16 vCPUs (AMD EPYC).", "Together these used 28 vCPU-minutes."]}}